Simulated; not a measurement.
{"formula": "CsBaAsS4", "space_group": "Pnma", "property": "band gap", "method": {"name": "HSE06, without phonons or spin–orbit coupling, but for the values that name the coupling", "program": "dft", "known_error": "In our tests on 150 semiconductors to which it gave 1 to 4 eV, HSE06 missed the measured gap by 0.3 eV on average, and was up to about 1 eV too narrow in ionic ones."}, "notes": ["Coordinates of k are in the reciprocal axes of the conventional cell."], "structure": {"cell": {"a": 11.857, "b": 6.909, "c": 10.041}, "sites": [["Cs", "4c", 0.0708, 0.25, 0.1327], ["Ba", "4c", 0.1521, 0.25, 0.6015], ["As", "4c", 0.329, 0.25, 0.8836], ["S", "4c", 0.4217, 0.25, 0.0693], ["S", "4c", 0.437, 0.25, 0.7094], ["S", "8d", 0.2249, 0.5063, 0.8693]], "relaxed_in": "r²SCAN+rVV10", "starting_structure": "a measured one from the Crystallography Open Database"}, "values": {"band_gap_eV": 2.75, "gap_type": "direct", "valence_top_at": "Γ", "conduction_bottom_at": "Γ", "least_direct_gap_eV": 2.75, "band_gap_with_spin_orbit_eV": 2.76}, "measured": ["Measured: band gap 2.91 eV (orthorhombic, TlEuPS4 type, powder, 300 K, UV-vis diffuse reflectance).", "Measured: smallest direct gap 2.97 eV (orthorhombic, TlEuPS4 type, powder, 300 K, UV-vis diffuse reflectance)."], "ground_state": {"method": "r²SCAN+rVV10", "program": "dft", "energy_above_hull_meV_per_atom": 0, "band_gap_eV": 1.98, "magnetic_order": "none"}, "notes_on_the_results": {"notes": ["The valence bands are as high at a point near k = (0, 0, 0.28), to within 0.01 eV.", "The gap with spin–orbit coupling is HSE06's, plus the 0.01 eV that the coupling adds to the gap in r²SCAN on this structure."]}, "run_times": {"this_property": ["HSE06 single point with band energies (28 atoms, 12 k-points, bands at 6 k-points): 47 s on 32 vCPUs (AMD EPYC).", "r²SCAN single point (28 atoms, 12 k-points): 21 s on 4 vCPUs (AMD EPYC).", "r²SCAN single point (28 atoms, 54 k-points): 16 s on 16 vCPUs (AMD EPYC).", "r²SCAN single point with band energies, 2 runs (28 atoms, 12 k-points): 13 s (bands at 11 k-points) and 32 s (bands at 48 k-points) on 16 vCPUs (AMD EPYC).", "r²SCAN+SOC single point with band energies (28 atoms, 12 k-points, with a search for the band edges over many further k-points): 40 s on 16 vCPUs (AMD EPYC).", "Together these used 53 vCPU-minutes.", "Of these, the runs added for a study of the band edges with spin–orbit coupling (methods run: r²SCAN, r²SCAN+SOC) used 28 vCPU-minutes.", "A calculation may also rest on runs that weren't added for it."]}}